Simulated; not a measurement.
{"formula": "C10H10N4O8U", "space_group": "P-1", "property": "refractive index and optical absorption", "method": {"name": "r²SCAN+rVV10 by independent particles, moved to HSE06's gap, without excitons, local fields, phonons or spin–orbit coupling", "program": "dft", "known_error": "In our tests on three crystals of molecules or rare-gas atoms the refractive index was 6 to 9% too high, partly because their relaxed cells are denser than the measured ones."}, "notes": ["The onsets rest on HSE06's gap, which is too narrow in such crystals, and leave out excitons, which lower a real edge and so take back much of that error, or reverse it. In our two tests, that gap lay 0.3 and 0.4 eV above the measured edge of absorption.", "Coordinates of k are in the reciprocal axes of the conventional cell.", "The remaining notes are on the crystal's structure and ground state.", "In a crystal of molecules, the gap in r²SCAN+rVV10 was typically 35 to 45% narrower than by G₀W₀ in our tests.", "With spin–orbit coupling a gap in r²SCAN+rVV10 is usually too narrow, so it needn't be nearer the real one than the gap without."], "caution": "Some of these results are doubtful; see the notes after them.", "values": {"refractive_index_at_long_wavelengths": 1.73, "electronic_permittivity": 3.0, "refractive_index_at_589_nm": 1.77, "refractive_index_at_589_nm_by_polarisation": {"at 41° from c": 1.58, "at 48° from b": 1.84, "at 40° from a": 1.87}, "birefringence_at_long_wavelengths": 0.255, "birefringence_at_589_nm": 0.283, "abbe_number": 30, "onset_of_direct_absorption_at_1_per_μm_eV": 4.2, "onset_above_band_gap_eV": 0.15, "onset_of_direct_absorption_at_10_per_μm_eV": 4.97, "direct_absorption_at_589_nm_per_μm": 0, "efficiency_of_an_ideal_solar_cell_0.5_μm_thick_by_direct_absorption_percent": 0.0}, "structure": {"cell": {"a": 7.812, "b": 7.732, "c": 11.814, "alpha": 84.42, "beta": 75.73, "gamma": 88.34}, "sites": [["U", "2i", 0.1197, 0.1972, 0.2456], ["C", "2i", 0.0154, 0.5627, 0.3672], ["C", "2i", 0.0959, 0.8155, 0.1001], ["C", "2i", 0.1639, 0.6812, 0.031], ["C", "2i", 0.2095, 0.5685, 0.3589], ["C", "2i", 0.2843, 0.6987, 0.4043], ["C", "2i", 0.3739, 0.8652, 0.118], ["C", "2i", 0.4384, 0.7267, 0.0527], ["C", "2i", 0.4451, 0.4247, 0.6586], ["C", "2i", 0.4803, 0.4432, 0.2973], ["C", "2i", 0.4932, 0.9807, 0.158], ["O", "2i", 0.0309, 0.5599, 0.6854], ["O", "2i", 0.0853, 0.3316, 0.5793], ["O", "2i", 0.0846, 0.0943, 0.3898], ["O", "2i", 0.1495, 0.2902, 0.0982], ["O", "2i", 0.1609, 0.905, 0.7479], ["O", "2i", 0.3186, 0.0464, 0.548], ["O", "2i", 0.3455, 0.0486, 0.8668], ["O", "2i", 0.4162, 0.1064, 0.2129], ["N", "2i", 0.202, 0.9082, 0.1433], ["N", "2i", 0.307, 0.4406, 0.3056], ["N", "2i", 0.3333, 0.6353, 0.0078], ["N", "2i", 0.4578, 0.7023, 0.3949], ["H", "2i", 0.0435, 0.1519, 0.8809], ["H", "2i", 0.077, 0.6111, -0.0066], ["H", "2i", 0.2029, 0.8009, 0.4474], ["H", "2i", 0.2269, 0.9606, 0.6665], ["H", "2i", 0.2296, 0.9418, 0.8026], ["H", "2i", 0.2286, 0.1266, 0.5306], ["H", "2i", 0.3043, 0.4231, 0.6654], ["H", "2i", 0.4124, 0.121, 0.5586], ["H", "2i", 0.4229, 0.3083, 0.965], ["H", "2i", 0.4406, 0.661, 0.7444]], "relaxed_in": "r²SCAN+rVV10", "starting_structure": "a measured one from the Crystallography Open Database"}, "ground_state": {"method": "r²SCAN+rVV10", "program": "dft", "energy_above_hull_meV_per_atom": 213, "magnetic_order": "none"}, "notes_on_the_results": {"notes": ["Every transition is moved up by 1.73 eV, which makes the least direct gap 4.07 eV, as in HSE06. That is also its band gap, to within 0.02 eV.", "The transition across r²SCAN+rVV10's least direct gap, at the zone-boundary point k = (0.5, 0.5, 0), is forbidden or nearly so: its Kane energy 2|p|²/m is under 0.01 eV. The first transition at that point whose mean Kane energy is 1 eV or more lies 1.79 eV higher.", "Some polarisation reaches 1 per μm at 4.19 eV, and at 4.83 eV all of them do, a spread of 0.65 eV. The first polarisation lies at 25° from b and the last at 29° from c, 89° apart.", "Up to 11 eV, the mean ε₂, smoothed by 0.1 eV, has peaks of 4.2 at 5.8 eV, 3.0 at 6.8 eV, 2.2 at 7.6 eV and 2.2 at 9.3 eV.", "Local fields, which are strong in a molecule or a molecular ion, would lower the index most along its bonds, and can halve the birefringence, though they hardly changed a carbonate's. With an empty 5f shell, the real absorption can begin far under HSE06's gap. UO₃'s begins about 1 eV under it (Wei et al., Chem. Sci. 16, 6744, 2025), and uranyl salts absorb from 2.5 eV (Skrodzki et al., Sci. Rep. 8, 11629, 2018), though our HSE06 gives UO₂F₂ a gap of 5.0 eV. If p, d or f levels of uranium form a band edge, spin–orbit coupling mixes them, which can brighten a weak or forbidden transition, though not one that parity forbids, and can shrink the spread between polarisations. r²SCAN+rVV10 misplaces the f levels of uranium, so the transitions from or to them are unreliable.", "Spin–orbit coupling, which is left out, narrows the least direct gap by 0.16 eV, and may move the onsets by as much.", "A uranyl group also absorbs light from about 2.5 eV (Skrodzki et al., 2018, Sci. Rep. 8, 11629), by an excitation within the group, which a band gap leaves out.", "The remaining notes are on the crystal's structure and ground state.", "Its volume ends 6% smaller than in the measured structure from which it began. The calculation leaves out thermal and zero-point expansion.", "The ground state's band edges weren't searched for again with spin–orbit coupling, so its gap with that may be too wide."]}, "run_times": {"this_property": ["HSE06 single point with band energies (66 atoms, 18 k-points, bands at 7 k-points): 7.8 min on 32 vCPUs (Intel Xeon).", "r²SCAN+rVV10 single point with independent-particle optics (66 atoms, 32 k-points, 320 bands, k·p interpolation between the k-points): 1.7 min on 16 vCPUs (Intel Xeon).", "r²SCAN+rVV10 single point with independent-particle optics (66 atoms, 32 k-points, 1 k-point for the optics, 110 empty bands): 2.5 min on 16 vCPUs (Intel Xeon).", "Together these used 5.3 vCPU-hours."]}}